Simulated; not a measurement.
{"formula": "K2ZnF4", "space_group": "I4/mmm", "property": "infrared spectrum", "method": {"name": "r²SCAN, from the harmonic vibrations at Γ and the Born charges", "program": "dft", "known_error": "In our tests of r²SCAN on 200 measured infrared and Raman lines of 41 crystals, half of the frequencies were within 1.6% and nine in ten within 7%, soft ones worst, but no intensity was compared with a measurement."}, "notes": ["By symmetry, the optical modes are 2A1g + 2Eg, seen in Raman spectra alone; 3A2u + 4Eu, seen in infrared spectra alone; and B2u, seen in neither.", "Only a few kinds of bond are examined in naming a mode's motion, so it may also stretch others.", "The lines are at their harmonic, transverse frequencies. Stability away from Γ wasn't calculated. Intensities are areas, averaged over directions and for a mole of the formula as it's written. A relative one has the largest as 100, and is null where symmetry forbids the line. Brackets give the direction of the field that is absorbed. Only the main shares of the kinetic energy are given.", "The remaining notes are on the crystal's structure and ground state.", "The gap of a halide in r²SCAN is typically 25 to 35% too narrow, by our tests."], "values": {"infrared_active_lines": 7, "strongest_line_cm-1": 196, "its_intensity_km_per_mol": 380, "total_intensity_km_per_mol": 1264, "highest_polar_longitudinal_frequency_cm-1": 478, "lines": [{"frequency_cm-1": 108, "symmetry": "Eg", "relative_intensity": null, "raman_active": true, "kinetic_energy": "K 99%"}, {"frequency_cm-1": 120, "symmetry": "Eu (⊥ c)", "relative_intensity": 53, "raman_active": false, "kinetic_energy": "K 58%, F 29%"}, {"frequency_cm-1": 155, "symmetry": "Eu (⊥ c)", "relative_intensity": 5, "raman_active": false, "kinetic_energy": "F 77%, Zn 17%"}, {"frequency_cm-1": 157, "symmetry": "Eg", "relative_intensity": null, "raman_active": true, "kinetic_energy": "F 99%"}, {"frequency_cm-1": 169, "symmetry": "A2u (∥ c)", "relative_intensity": 23, "raman_active": false, "kinetic_energy": "K 64%, Zn 20%, F 17%"}, {"frequency_cm-1": 183, "symmetry": "B2u", "relative_intensity": null, "raman_active": false, "kinetic_energy": "F 100%"}, {"frequency_cm-1": 185, "symmetry": "A1g", "relative_intensity": null, "raman_active": true, "kinetic_energy": "K 99%"}, {"frequency_cm-1": 196, "symmetry": "Eu (⊥ c)", "relative_intensity": 100, "raman_active": false, "kinetic_energy": "F 69%, Zn 30%"}, {"frequency_cm-1": 253, "symmetry": "A2u (∥ c)", "relative_intensity": 33, "raman_active": false, "kinetic_energy": "F 64%, Zn 36%"}, {"frequency_cm-1": 358, "symmetry": "A2u (∥ c)", "relative_intensity": 50, "raman_active": false, "kinetic_energy": "F 84%, Zn 15%", "motion": "stretches Zn–F"}, {"frequency_cm-1": 359, "symmetry": "A1g", "relative_intensity": null, "raman_active": true, "kinetic_energy": "F 99%", "motion": "stretches Zn–F"}, {"frequency_cm-1": 430, "symmetry": "Eu (⊥ c)", "relative_intensity": 68, "raman_active": false, "kinetic_energy": "F 90%", "motion": "stretches Zn–F"}]}, "structure": {"cell": {"a": 4.047, "c": 13.049}, "sites": [["K", "4e", 0, 0, 0.3549], ["Zn", "2a", 0, 0, 0], ["F", "4c", 0, 0.5, 0], ["F", "4e", 0, 0, 0.1548]], "relaxed_in": "r²SCAN", "starting_structure": "a measured one from the Crystallography Open Database"}, "ground_state": {"method": "r²SCAN", "program": "dft", "energy_above_hull_meV_per_atom": 0, "magnetic_order": "none"}, "notes_on_the_results": {"notes": ["The Born charges, as means over directions and each element's atoms, are 1.16 for K, 2.20 for Zn and −1.13 for F. A line's dipole needn't follow from the mean Born charges, since their principal values run from −1.68 to −0.83 for F."]}, "run_times": {"this_property": ["r²SCAN DFPT Γ-point phonons, permittivity and Born charges with their ground state (7 atoms, 100 k-points, further k-points of its own for the field's response): 22 s on 4 vCPUs (AMD EPYC)."]}}